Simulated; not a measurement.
{"formula": "Cu2MgSiSe3S", "space_group": "Cm", "property": "point defect", "of": {"defect": "Al on Si's site"}, "method": {"name": "r²SCAN supercell at one k-point, searched from several starting structures in PBEsol, corrected for its size, and set against HSE06's band edges", "program": "VASP 6.6.1, with our DFT code for the band edges and the permittivity, and pydefect 0.10.1 for the correction", "known_error": "Twenty-four acceptors' levels were 0.26 eV from measured ones on average, and mostly too deep; formation energies were 0.5 eV off for Schottky and Frenkel pairs, nearly all in halides, and a like calculation of neutral oxygen vacancies was 0.8 eV off."}, "notes": ["Charges from +1 to −1 were calculated, in a supercell of 48 atoms whose images lie 10.3 Å apart. There, at one mean-value k-point, away from Γ, VASP relaxed eight defect structures with PBEsol, and then, with r²SCAN, the best at each charge that the defect held. A relaxation stops, often at its first step in the second functional, once it is predicted to gain under 4 meV more in the first or 8 meV in the second, and that gain is counted. One that runs out of steps may have up to 50 meV left. The size correction (after Kumagai and Oba) uses a static permittivity of 8.8 to 9.1 by axis.", "Only the nearest neighbours are listed, so longer bonds may be left out.", "The remaining notes are on the crystal's structure and ground state.", "r²SCAN puts Cu's and Ag's filled d levels too high, so such a compound's gap is typically 0.6 to 1.1 eV too narrow, and can close."], "structure": {"cell": {"a": 7.922, "b": 7.937, "c": 6.629, "beta": 126.18}, "sites": [["Cu", "4b", 0, 0.2359, 0], ["Mg", "2a", 0.4812, 0, 0.4739], ["Si", "2a", 0.9988, 0, 0.4828], ["Se", "2a", 0.6395, 0, 0.2252], ["Se", "4b", 0.1235, 0.2298, 0.7423], ["S", "2a", 0.0955, 0, 0.2384]], "relaxed_in": "r²SCAN", "starting_structure": "a calculated one from the Open Quantum Materials Database"}, "values": {"host_band_gap_eV": 2.22, "stable_charges": [0, -1], "transition_levels": [{"charges": "0/-1", "above_valence_band_eV": 0.14, "below_conduction_band_eV": 2.08, "kind": "shallow acceptor"}], "formation_energy_with_fermi_level_at_valence_band_top_eV": {"0": 0.98, "-1": 1.12}, "formation_energy_with_fermi_level_in_mid_gap_eV": 0.01, "growth_for_these_energies": {"favours_the_defect": "most", "chemical_potentials_from_elements_at_0_K_eV": {"Al": -1.86, "Si": -0.53}, "in_equilibrium_with": ["the phases into which the crystal would decompose, in its place", "elemental Cu", "solid Mg₂SiS₄ from the Materials Project", "solid Mg₂SiSe₄ from the Materials Project", "solid MgSe from the Materials Project", "solid CuAlS₂ from the Materials Project"]}}, "ground_state": {"method": "r²SCAN", "program": "our DFT code", "energy_above_hull_meV_per_atom": 20, "magnetic_order": "none"}, "notes_on_the_results": {"notes": ["Aligned by the mean electrostatic potential, HSE06's valence-band top lies 0.67 eV below r²SCAN's, and its conduction-band bottom 0.09 eV above r²SCAN's, whose gap is 1.46 eV with the supercell's settings. Unless it is said below, a deep level stays put while those edges move, so its depth changes by that edge's shift.", "The level (0/−1) is shallow: no deeper state of its hole was found by a search that began in PBEsol, and a hydrogen-like model with a calculated band mass of 0.85 free-electron masses binds it by roughly 0.14 eV.", "At a charge of −1, it has 1 S at 2.26 Å and 3 Se at 2.37 Å, where Si had 1 S at 2.16 Å and 3 Se at 2.29 Å.", "These energies put the crystal 20 meV per atom above its competing phases of other formulas, which is within the functional's error, so it is taken as level with them, which narrows the chemical potentials' range or fixes them.", "With the Fermi level less than 1.10 eV below the conduction-band bottom its energy is below zero, so it would form until it had pushed the Fermi level back."]}, "run_times": {"this_property": ["Our DFT code, r²SCAN single point (8 atoms, 60 k-points): 13 s on 4 vCPUs (AMD EPYC).", "Our DFT code, HSE06 single point with band energies (8 atoms, 100 k-points, bands at 3 k-points): 94 s on 16 vCPUs (AMD EPYC).", "Our DFT code, r²SCAN single point with band energies (8 atoms, 5×5×5 k-mesh, bands at 4 k-points): 16 s on 4 vCPUs (AMD EPYC).", "Our DFT code, r²SCAN DFPT Γ-point phonons, permittivity and Born charges with their ground state (8 atoms, 128 k-points, further k-points of its own for the field's response): 67 s on 16 vCPUs (AMD EPYC).", "pydefect, finite-size charge corrections, 7 runs: 2 s each on 4 vCPUs (AMD EPYC), summing to 14 s.", "Its runs, timed or not, include those on the perfect crystal, and any on an element, but not those behind its hull of competing phases."]}}